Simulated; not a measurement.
{"formula": "ScTaFeCo", "space_group": "F-43m", "property": "relaxed structure and formation energy", "method": {"name": "r²SCAN", "program": "dft", "known_error": "On magnetic metals in our tests, it missed measured formation enthalpies by 0.08 eV per atom and volumes by 2% on average. Its competing phases and elements may have used any of our builds. Put on one zero, their energies agreed within 0.13 meV per atom in nine of ten, but about one magnetic run in fifty ended in another state."}, "notes": ["A learned potential took the relaxation's first steps, and DFT finished it. No distortion of lower symmetry was looked for, except any that an order of spins or orbitals brings, so the crystal may be unstable against one.", "The values with spin–orbit coupling rest on a further run, with no atom moved and the spins started along c. All the others leave it out.", "The hull is built from a list of measured and predicted phases of these elements, in the same method. Most of those were relaxed by a learned potential and then loosely by DFT, which in a few left the potential's cell as it was.", "In our tests the cohesive energies of 22 transition metals missed by 0.4 eV per atom on average, and a compound carries its elements' errors in proportion.", "The states at the Fermi level are averaged over about 0.1 eV.", "Our list of phases has no other structure of this formula, so none was compared.", "r²SCAN puts the magnetic metals Cr, Fe and Co too low in energy beside many of their compounds, so one that has been made can seem unstable, most of all where that element is among its competing phases. In our tests, the formation energies of CoSb, Co₂P, Zr₂Co, HfCo₂, FeGe, FeSi and Cr₃Si lay about 0.1 to 0.2 eV per atom above measured ones, but those of Pt's alloys with Cr or Fe (CrPt₃, FePt, FePt₃ and Fe₃Pt) lay about as far below.", "r²SCAN can give a metal moments that are too large, or that the real one lacks, and can choose the wrong order."], "structure": {"cell": {"a": 6.165}, "sites": [["Sc", "4a", 0, 0, 0], ["Ta", "4b", 0.5, 0.5, 0.5], ["Fe", "4c", 0.25, 0.25, 0.25], ["Co", "4d", 0.75, 0.75, 0.75]], "relaxed_in": "r²SCAN", "before_relaxation": {"source": "a calculated one from the Alexandria database", "space_group": "F-43m", "cell": {"a": 6.165}, "sites": [["Sc", "4a", 0, 0, 0], ["Ta", "4b", 0.5, 0.5, 0.5], ["Fe", "4c", 0.25, 0.25, 0.25], ["Co", "4d", 0.75, 0.75, 0.75]]}}, "values": {"formation_energy_eV_per_atom": -0.114, "energy_above_hull_meV_per_atom": 110, "cohesive_energy_eV_per_atom": 5.46, "band_gap_eV": 0.0, "states_at_fermi_level_per_eV_per_atom": 0.42, "unenhanced_sommerfeld_coefficient_mJ_per_K2_per_mol_of_atoms": 1.0, "density_g_per_cm3": 9.66, "volume_Å3_per_atom": 14.64, "magnetic_order": "ferromagnetic", "kind_of_order_is_decided_in_this_method": true, "net_moment_μB_per_formula_unit": 1.11, "formation_energy_with_spin_orbit_eV_per_atom": -0.12, "band_gap_with_spin_orbit_eV": 0.0, "states_at_fermi_level_with_spin_orbit_per_eV_per_atom": 0.43, "dimensions_of_bonding": 3, "is_polar": false, "nearest_neighbours_Å": {"Sc–Co": 2.67, "Sc–Fe": 2.67, "Ta–Fe": 2.67}, "neighbours": {"Sc": "4 Co at 2.67 Å, 4 Fe at 2.67 Å and 6 Ta at 3.08 Å", "Ta": "4 Fe at 2.67 Å, 4 Co at 2.67 Å and 6 Sc at 3.08 Å", "Fe": "4 Sc at 2.67 Å, 4 Ta at 2.67 Å and 6 Co at 3.08 Å", "Co": "4 Sc at 2.67 Å, 4 Ta at 2.67 Å and 6 Fe at 3.08 Å"}, "lowest_mixture_of_other_formulas": [{"formula": "Sc2Fe3Co", "space_group": "R-3m", "share_of_atoms": 0.5, "formation_energy_eV_per_atom": -0.25, "structure_is_from": "Alexandria"}, {"formula": "Ta2Co", "space_group": "I4/mcm", "share_of_atoms": 0.2, "formation_energy_eV_per_atom": -0.18, "structure_is_from": "the Materials Project"}, {"formula": "Sc5TaCo6", "space_group": "Immm", "share_of_atoms": 0.2, "formation_energy_eV_per_atom": -0.309, "structure_is_from": "Alexandria"}, {"formula": "Ta", "space_group": "P-42_1m", "share_of_atoms": 0.1, "formation_energy_eV_per_atom": -0.01, "lies_below_the_elements_reference": true, "structure_is_from": "the Materials Project"}], "energy_above_that_mixture_meV_per_atom": 110}, "notes_on_the_results": {"notes": ["The formation energy is relative to hcp Sc (ferromagnetic in r²SCAN, unlike the real metal; the moments lower that metal by about 40 meV per Sc atom), bcc Ta, ferromagnetic bcc Fe and ferromagnetic fcc Co (lower in r²SCAN than its usual form)."]}, "run_times": {"relaxation_and_ground_state": ["The learned potential PET-OMat, first guess at the structure, which DFT may not use (4 atoms): 8 s on 4 vCPUs (AMD EPYC).", "r²SCAN single point, 3 runs (4 atoms, spin-polarised): from 7 s (6×6×6 k-mesh) to 18 s (8×8×8 k-mesh, light settings) on 4 vCPUs (AMD EPYC), summing to 33 s.", "r²SCAN relaxation (4 atoms, 9×9×9 k-mesh, spin-polarised, 5 steps): 23 s on 4 vCPUs (AMD EPYC).", "r²SCAN relaxation, 5 runs (spin-polarised): from 8 s (4 atoms, 15×15×15 k-mesh, 4 steps) to 56 s (16 atoms, 243 k-points, 5 steps) on 16 vCPUs (Intel Xeon), summing to 1.9 min.", "r²SCAN single point, 15 runs: from 3 s (4 atoms, 8×8×8 k-mesh, light settings) to 69 s (8 atoms, 720 k-points, spin-polarised) on 4 vCPUs, summing to 5.9 min.", "r²SCAN single point, 2 runs (spin-polarised): 67 s (8 atoms, 2,048 k-points) and 2.0 min (16 atoms, 1,024 k-points) on 16 vCPUs.", "r²SCAN single point with band energies (4 atoms, 16×16×16 k-mesh, bands at 132 k-points, spin-polarised): 37 s on 4 vCPUs (Intel Xeon).", "r²SCAN single point with density of states (4 atoms, 13×13×13 k-mesh, spin-polarised): 17 s on 4 vCPUs (Intel Xeon).", "r²SCAN+SOC single point with density of states (4 atoms, 13×13×13 k-mesh): 40 s on 16 vCPUs (Intel Xeon).", "Together these used 2.0 vCPU-hours."]}}